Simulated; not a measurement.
{"formula": "YVO4", "space_group": "I4_1/amd", "property": "the electronic and static permittivities, Born charges and optical vibrations at Γ", "method": {"name": "the dielectric response, starting from the crystal as relaxed in PBE0", "program": "our DFT code", "run_in": "PBE0", "as_run": ["Our DFT code calculated the response to a field and the vibrations at Γ by perturbation theory in PBE0, for the relaxed crystal. The force constants come from a coarser k-mesh than usual, and are corrected by the change that r²SCAN shows between the two."], "by_quantity": ["birefringence: PBE0, of the electrons alone, at long wavelengths; in size", "refractive index: PBE0, of the electrons alone, at long wavelengths"], "in_general": "Perturbation theory gives the electronic permittivity and, except in most magnets, the Born charges. Where it can't take the ground state's functional, another stands in. Harmonic vibrations give the ions' part. Against measurements, r²SCAN's electronic permittivity was typically 5% off (HSE06's 2%), at worst 31% high or 66% low, and the top frequency 3%. Across 120 crystals, r²SCAN's static permittivity was typically 4% off below 20, and 21% above. Our DFT code gives the electrons' response and force constants. A repeat uses VASP. Our own scripts take slopes where runs give only forces or Berry phases, impose symmetry and sum rules, find the modes, and apply Gonze and Lee's formulas."}, "notes": ["Our DFT code calculated the response to a field and the vibrations at Γ by perturbation theory in PBE0, for the relaxed crystal. The force constants come from a coarser k-mesh than usual, and are corrected by the change that r²SCAN shows between the two."], "values": {"electronic_permittivity": 3.73, "static_permittivity": 11.4, "refractive_index": 1.93, "birefringence": 0.176, "lowest_optical_vibration_at_Γ_in_cm⁻¹": 105, "highest_vibration_at_Γ_without_the_longitudinal_shift_in_cm⁻¹": 940, "highest_vibration_at_Γ_with_the_longitudinal_shift_in_cm⁻¹": 993}, "structure": {"origin_choice": 2, "cell": {"a": 7.122, "c": 6.263}, "sites": [["Y", "4a", 0, 0.75, 0.125], ["V", "4b", 0, 0.25, 0.375], ["O", "16h", 0, 0.067, 0.2021]], "relaxed_in": "PBE0", "starting_structure": "a measured one from the Crystallography Open Database"}, "notes_on_the_results": {"notes": ["Electronic permittivity ε∞, with the ions held: 3.50 in the plane of a and b and 4.19 along c, with a mean of 3.73. Well below the gap and above the vibrations, the mean gives a refractive index of 1.930, and the birefringence is 0.176, with the higher index for a field along c.", "Born charges in e, as means over directions: Y +4.33 (principal values +4.08, +4.08 and +4.82), V +3.99 (principal values +3.53, +3.53 and +4.90), O −2.08 (principal values −3.94, −1.47 and −0.82).", "Static permittivity, with the ions free and the cell held: 9.39 in the plane of a and b and 15.3 along c, with a mean of 11.4. Of the 7.65 that the ions add to the mean, 3.18 comes from the vibration at 228 cm⁻¹ (kinetic energy 52% Y and 42% O), 2.21 from that at 196 cm⁻¹ (42% Y, 35% O and 24% V) and 0.95 from that at 801 cm⁻¹ (66% O and 34% V). The polar vibrations' mean frequency, weighted by what each adds and taken over inverse squares, is 240 cm⁻¹.", "Optical vibrations at Γ, without the longitudinal shift, run from 105 to 940 cm⁻¹, and number 33. The lowest one's kinetic energy is 100% O, and the highest one's 100% O. With the field that a long polar wave brings, the highest frequency in any direction is 993 cm⁻¹, and that vibration's kinetic energy is 66% O and 34% V."]}, "run_times": {"this_calculation": ["Our DFT code, PBE0 DFPT Γ-point phonons with their ground state (12 atoms, 45 k-points): 6.2 min on 16 vCPUs (AMD EPYC).", "Our DFT code, r²SCAN DFPT Γ-point phonons with their ground state, 2 runs (12 atoms): 31 s (45 k-points) and 55 s (4×4×4 k-mesh) on 16 vCPUs (AMD EPYC).", "Our DFT code, PBE0 single point (12 atoms, 3×3×3 k-mesh): 12 s on 16 vCPUs (Intel Xeon).", "Our DFT code, PBE0 DFPT permittivity and Born charges with their ground state (12 atoms, 3×3×3 k-mesh): 55 s on 16 vCPUs (Intel Xeon).", "Together these used 2.3 vCPU-hours."]}}